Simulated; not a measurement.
{"formula": "Mg2Cd3Se5", "space_group": "I-4m2", "property": "Raman spectrum", "method": {"name": "harmonic modes at Γ, from force constants by displacements in r²SCAN+rVV10, and Born charges and Raman tensors by perturbation theory in r²SCAN, with Placzek's formula for a powder's areas at 532 nm and 300 K, off resonance", "program": "The DFT code, with our own scripts for the modes, their symmetries and their areas", "known_error": "In our tests on 40 insulators, half of 110 measured Raman lines were met within 1.4%, and nine in ten within 7%; the line of largest area was the one that is measured strongest in 8 of 10 crystals (whose spectra we took from memory), and no efficiency was set against a measured one."}, "notes": ["Strongest means of largest area. Widths aren't calculated, and a narrow line may stand taller.", "Only a few kinds of bond are examined in naming a mode's motion, so it may also stretch others.", "Polar modes are given at their transverse frequencies, with only the Raman area that is scattered within about 15 cm⁻¹ of those. Their longitudinal and oblique waves scatter at other frequencies, and are left out of the lines, the total and the shares.", "The remaining notes are on the crystal's structure and ground state.", "The gap in r²SCAN+rVV10 is typically 20 to 30% too narrow, by our tests."], "caution": "Some of these results are doubtful; see the notes after them.", "values": {"lines_allowed_by_symmetry": 18, "strongest_line_cm-1": 60, "strongest_line_percent_of_area": 70, "strongest_line_efficiency_1e-9_per_cm_per_sr": 410, "total_efficiency_1e-9_per_cm_per_sr": 580, "lines": [{"frequency_cm-1": 36, "symmetry": "E", "area_percent_of_strongest": null, "kinetic_energy_and_motion": "Cd 64%, Se 35%"}, {"frequency_cm-1": 38, "symmetry": "E", "area_percent_of_strongest": null, "kinetic_energy_and_motion": "Cd 63%, Se 35%"}, {"frequency_cm-1": 59, "symmetry": "E", "area_percent_of_strongest": 15, "kinetic_energy_and_motion": "Se 67%, Mg 21%"}, {"frequency_cm-1": 60, "symmetry": "E", "area_percent_of_strongest": 100, "kinetic_energy_and_motion": "Se 61%, Cd 21%, Mg 18%"}, {"frequency_cm-1": 70, "symmetry": "B2", "area_percent_of_strongest": "<1", "kinetic_energy_and_motion": "Cd 58%, Se 41%"}, {"frequency_cm-1": 87, "symmetry": "A1", "area_percent_of_strongest": 5, "kinetic_energy_and_motion": "Se 54%, Cd 38%"}, {"frequency_cm-1": 147, "symmetry": "A1", "area_percent_of_strongest": 5, "kinetic_energy_and_motion": "Se 61%, Cd 32%"}, {"frequency_cm-1": 150, "symmetry": "B2", "area_percent_of_strongest": 2, "kinetic_energy_and_motion": "Se 60%, Cd 37%; stretches Cd–Se"}, {"frequency_cm-1": 171, "symmetry": "E", "area_percent_of_strongest": "<1", "kinetic_energy_and_motion": "Se 65%, Cd 35%; stretches Cd–Se"}, {"frequency_cm-1": 174, "symmetry": "E", "area_percent_of_strongest": 1, "kinetic_energy_and_motion": "Se 68%, Cd 32%; stretches Cd–Se"}, {"frequency_cm-1": 180, "symmetry": "E", "area_percent_of_strongest": 5, "kinetic_energy_and_motion": "Se 70%, Cd 30%; stretches Cd–Se"}, {"frequency_cm-1": 180, "symmetry": "B2", "area_percent_of_strongest": "<1", "kinetic_energy_and_motion": "Se 78%, Cd 21%; stretches Cd–Se"}, {"frequency_cm-1": 186, "symmetry": "A1", "area_percent_of_strongest": 7, "kinetic_energy_and_motion": "Se 69%, Cd 30%; stretches Cd–Se"}, {"frequency_cm-1": 201, "symmetry": "B2", "area_percent_of_strongest": "<1", "kinetic_energy_and_motion": "Se 59%, Cd 40%; stretches Cd–Se"}, {"frequency_cm-1": 279, "symmetry": "E", "area_percent_of_strongest": "<1", "kinetic_energy_and_motion": "Mg 76%, Se 24%; stretches Mg–Se"}, {"frequency_cm-1": 280, "symmetry": "E", "area_percent_of_strongest": "<1", "kinetic_energy_and_motion": "Mg 76%, Se 24%; stretches Mg–Se"}, {"frequency_cm-1": 293, "symmetry": "B2", "area_percent_of_strongest": "<1", "kinetic_energy_and_motion": "Mg 87%; stretches Mg–Se"}, {"frequency_cm-1": 320, "symmetry": "A1", "area_percent_of_strongest": "<1", "kinetic_energy_and_motion": "Mg 84%, Se 16%; stretches Mg–Se"}], "optical_modes_by_where_symmetry_allows_them": {"Raman": "4A1", "Raman and infrared": "5B2 + 9E"}, "mean_electronic_permittivity": 5.41}, "structure": {"cell": {"a": 4.272, "c": 30.034}, "sites": [["Mg", "4e", 0, 0, 0.4008], ["Cd", "2a", 0, 0, 0], ["Cd", "4e", 0, 0, 0.1984], ["Se", "2c", 0, 0.5, 0.25], ["Se", "4f", 0, 0.5, 0.0518], ["Se", "4f", 0, 0.5, 0.6466]], "relaxed_in": "r²SCAN+rVV10", "starting_structure": "a calculated one, made by putting other elements into a structure from the Materials Project or the Crystallography Open Database and relaxing it with the learned potential PET-OMat"}, "ground_state": {"method": "r²SCAN+rVV10", "program": "dft", "energy_above_hull_meV_per_atom": 12, "magnetic_order": "none"}, "notes_on_the_results": {"notes": ["Its lines under 50 cm⁻¹ aren't counted among the strongest, in the shares or in the efficiencies. They lie close to the laser's own line, and their areas go nearly as the inverse square of an unsure frequency. As calculated, and in percent of the strongest line above 50 cm⁻¹, those areas are under 1 at 36 and 16 at 38 cm⁻¹.", "For the three strongest lines above 50 cm⁻¹, the sites with at least 15% of the kinetic energy are: Se2 (56%) and Mg (18%) in the E line at 60 cm⁻¹; Se3 (58%) and Mg (21%) in the E line at 59 cm⁻¹; Se3 (47%), Cd2 (30%) and Se2 (21%) in the A1 line at 186 cm⁻¹. An element's sites are numbered in the structure's order.", "With a least direct gap of only 1.78 eV in r²SCAN+rVV10, the Raman strengths are rough, and in our test a gap of 1.2 eV gave ZnO the wrong strongest line. They grow fast as a gap narrows, so any error in the gap shows in them, and a laser of 2.33 eV that is near the real gap, or above it, gives other strengths, by resonance.", "A separate calculation of its harmonic spectrum, by frozen waves, found no imaginary mode at its own wavevectors."]}, "run_times": {"this_property": ["r²SCAN+rVV10 finite-difference Γ-point phonons with their ground state (10 atoms, 81 k-points): 78 s on 16 vCPUs (AMD EPYC).", "r²SCAN DFPT permittivity and Born charges with their ground state (10 atoms, 81 k-points, further k-points of its own for the field's response): 44 s on 16 vCPUs (AMD EPYC).", "r²SCAN DFPT Raman tensors and χ⁽²⁾ with their ground state (10 atoms, 49 k-points, 200-point k-mesh for the density and further k-points of its own for the field's response): 6.2 min on 16 vCPUs (AMD EPYC).", "Together these used 2.2 vCPU-hours."]}}